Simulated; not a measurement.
{"formula": "CsHSeO4", "space_group": "P2_1/c", "property": "refractive index and optical absorption", "method": {"name": "r²SCAN by independent particles, moved to HSE06's gap, without excitons, local fields, phonons or spin–orbit coupling", "program": "dft", "known_error": "In our tests on 54 crystals with direct gaps over 1.2 eV, it missed the refractive index measured below the gap by 3% on average, while Abbe numbers were about a quarter too high, and absorption near the edge was often only half the measured."}, "notes": ["The remaining notes are on the crystal's structure and ground state.", "The gap in r²SCAN is typically 20 to 30% too narrow, by our tests."], "values": {"refractive_index_at_long_wavelengths": 1.6, "electronic_permittivity": 2.57, "refractive_index_at_589_nm": 1.62, "refractive_index_at_589_nm_by_polarisation": {"at 49° from c": 1.59, "along b": 1.63, "at 27° from a": 1.63}, "birefringence_at_long_wavelengths": 0.04, "birefringence_at_589_nm": 0.041, "abbe_number": 58, "onset_of_direct_absorption_at_1_per_μm_eV": 6.59, "onset_above_band_gap_eV": 0.62, "onset_of_direct_absorption_at_10_per_μm_eV": 7.13, "direct_absorption_at_589_nm_per_μm": 0, "efficiency_of_an_ideal_solar_cell_0.5_μm_thick_by_direct_absorption_percent": 0.0}, "structure": {"cell": {"a": 8.008, "b": 8.534, "c": 7.765, "beta": 111.24}, "sites": [["Cs", "4e", 0.2082, 0.1285, 0.2075], ["H", "4e", 0.3915, 0.7065, 0.9656], ["Se", "4e", 0.2548, 0.627, 0.2237], ["O", "4e", 0.1097, 0.734, 0.6396], ["O", "4e", 0.1779, 0.0177, 0.8078], ["O", "4e", 0.3516, 0.5671, 0.0817], ["O", "4e", 0.4358, 0.7097, 0.4003]], "relaxed_in": "r²SCAN", "starting_structure": "a calculated one from the Materials Project"}, "ground_state": {"method": "r²SCAN", "program": "dft", "energy_above_hull_meV_per_atom": 0, "magnetic_order": "none"}, "notes_on_the_results": {"notes": ["Every transition is moved up by 1.27 eV, which makes the least direct gap 5.98 eV, as in HSE06. That is also its band gap.", "The transition across r²SCAN's least direct gap, at Γ, is forbidden or nearly so: its Kane energy 2|p|²/m is under 0.01 eV. The first transition at that point whose mean Kane energy is 1 eV or more lies 0.93 eV higher.", "Direct absorption that is under 1 per μm, but can still matter in a thick piece, begins at the least direct gap of 5.98 eV.", "Some polarisation reaches 1 per μm at 6.56 eV, and at 6.86 eV all of them do, a spread of 0.30 eV. The first polarisation lies at 16° from c and the last at 39° from a, 88° apart.", "Up to 13 eV, the mean ε₂, smoothed, has peaks of 2.4 at 8.2 eV, 2.4 at 9.8 eV, 2.3 at 10.7 eV and 2.5 at 11.5 eV.", "The onsets share the error of HSE06's gap. In our tests on crystals other than halides to which it gave 4 to 6 eV, HSE06 missed 14 measured band gaps by 0.4 eV on average, nearly always too narrow, and 28 edges of absorption by as much, either way."]}, "run_times": {"this_property": ["HSE06 single point with band energies (28 atoms, 20 k-points, bands at 6 k-points): 51 s on 16 vCPUs (AMD EPYC).", "r²SCAN single point with independent-particle optics, 2 runs (28 atoms, 40 k-points): 15 s (1 k-point for the optics, 59 empty bands) and 4.6 min (99 empty bands) on 16 vCPUs (AMD EPYC).", "Together these used 91 vCPU-minutes."]}}